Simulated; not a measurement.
{"what": "The passage of one Co atom through monolayer 1T-ZrS₂ with two S vacancies, one in each face and as close as they can be.", "series": ["Metals through monolayer 1T-ZrS₂ with two S vacancies, one in each face and as close as they can be (the metal changes)", "Co through openings in monolayer 1T-ZrS₂ (the opening changes)", "Co through sheets with two chalcogen vacancies, one in each face and as close as they can be (the sheet changes)"], "method": "Plane-wave PAW DFT in our DFT code, with a smooth cutoff about 510 eV, Gaussian smearing of 0.01 eV, a dipole correction and a search for lower electronic states at each minimum and top. Structures, and every value that names no other method, are from r²SCAN+rVV10 on Γ alone, at its own lattice constant. The values of HSE06+rVV10, rev-vdW-DF2, RPBE are single points at those structures, and not their own minima or saddles. HSE06's rVV10 has our DFT code's own fitted damping. RPBE has no dispersion. Each value under energies includes the change that r²SCAN+rVV10 gave on a Γ-centred 3×3 k-mesh. The periodic cell is neutral, with one guest, and the sheet free-standing, with no substrate, metal film or field. Energies are static, with no zero-point or thermal terms, and with collinear spin and no spin–orbit coupling.", "search": "The learned potential PET-MAD-S 1.6 proposed the structures: it dropped the atom on up to ten spots of each face (or of one, where they're alike) and put it at 16 random places in the sheet, all within 3.4 Å of the defect's middle, and relaxed 11 ways through, of which 2 had their minima relaxed in DFT. The minima and tops given here were then relaxed in r²SCAN+rVV10, with every atom free and the cell fixed, the tops by a climbing elastic band. The atom was also dropped into the widest channel in r²SCAN+rVV10 itself. The path is the lowest over all those hops, which may be joined through copies by symmetry. Hops that looked far lower than the highest weren't climbed. No path was tried on which the atom stays behind in place of one of the sheet's, so a lower route may exist. The landings and the path were chosen on the coarser k-mesh. In choosing the deepest minimum, one more within 0.15 eV of the lowest was also compared on the finer one.", "lab_check": "The barriers are unchecked, as we found no measured one for a metal's passage through a known opening. Against related measurements, mostly on supported sheets or bulk crystals, r²SCAN+rVV10 missed two of our marks. Taking a top under the free atom's energy plus 0.3 eV as passable, it gave 4 of 5 reported outcomes (3 of them inferred with DFT's help), but not the only one that was blocked, Au at bilayer silica. For K on graphene it gave a binding 46% (0.46 eV) stronger, and a height just over 7% lower, than those on graphite, against marks of 25% and 7%. It met our marks on 6 bond lengths in graphene's holes (1.2% off on average; 4 are EXAFS fits of N-doped carbon powders) and on adatoms' sites and magnetism (5 of 6 right, but not Co's site).", "known_errors": "The search can miss a lower path or minimum. A second one, with other random starts and twice the effort, moved 5 of 58 random cases' barriers by over 0.1 eV: one down by 0.4 eV (53%), and four up by 8 to 14%. Another learned potential led DFT to a barrier over 0.1 eV lower in 2 of 27 (by 4 to 5%), and to such a deeper minimum in 1 of 28 (by 7% of its binding). Cells about twice as large moved 10 barriers by 0.05 eV on average (1.5% of their mean, but 45% of the smallest), and their binding energies by up to 7%, though the cases that depend most on the k-mesh weren't among them. In 4 cases VASP, on the same structures, differed by up to 0.02 eV in the barrier (at most 8%) and up to 0.13 eV in the binding energy (29% of that one).", "definitions": "A minimum counts if the guest has pulled none of the sheet's atoms from its place and lies within 4.2 Å of the defect's axis, or else only where no other was found. A landing is the lowest such one that an atom dropped from that side relaxed into, which can lie within the sheet, or at which the proposed paths stopped at over 1.9 Å from the middle on that side, if the way from there has the same top. A barrier is the path's top over that landing, so it leaves out the energy to get away again afterwards. The binding energy is the free atom's and the empty sheet's, less that of the deepest minimum that counts, which needn't lie on the path. A height is over the sheet's middle plane, as that lies about the atom. The solid metal is hcp Co.", "empty_sheet": {"cell": "Zr16S30", "unstrained_lattice_constant_A": 3.678, "faces_are_alike": true, "widest_straight_channel_radius_to_the_nuclei_A": 2.24, "cell_moment_muB": {"r²SCAN+rVV10": 2.0, "HSE06+rVV10": 2.0, "rev-vdW-DF2": 2.0, "RPBE": 2.0}, "about_the_moments": "On the finer k-mesh r²SCAN+rVV10 gives the cell 2.22 μB, so these moments, and the splitting of any levels, come partly from the coarser one.", "highest_filled_and_lowest_empty_level_from_the_upper_vacuum_eV": {"r²SCAN+rVV10": [-5.22, -5.12], "HSE06+rVV10": [-5.25, -4.98]}, "about": "This is the lowest form that was found from starts near the plain cut. One whose atoms have hopped to other sites could be lower.", "largest_move_as_the_opening_relaxed_A": 0.41}, "free_atom_moment_muB": {"r²SCAN+rVV10": 3.0, "HSE06+rVV10": 3.0, "rev-vdW-DF2": 3.0, "RPBE": 3.0}, "energies": {"barrier_from_above_eV": {"r²SCAN+rVV10": 1.67, "HSE06+rVV10": 1.42, "rev-vdW-DF2": 1.61, "RPBE": 1.66}, "binding_energy_eV": {"r²SCAN+rVV10": 4.56, "HSE06+rVV10": 3.33, "rev-vdW-DF2": 5.02, "RPBE": 4.11}, "top_over_the_free_atom_eV": {"r²SCAN+rVV10": -2.88, "HSE06+rVV10": -1.91, "rev-vdW-DF2": -3.41, "RPBE": -2.45}, "deepest_minimum_over_the_solid_metal_eV": {"r²SCAN+rVV10": 0.34}, "top_over_the_solid_metal_eV": {"r²SCAN+rVV10": 2.01}, "deepest_minimum_over_an_adatom_on_the_perfect_sheet_eV": {"r²SCAN+rVV10": -0.76, "HSE06+rVV10": -0.29, "rev-vdW-DF2": -0.98, "RPBE": -0.75}, "top_over_an_adatom_on_the_perfect_sheet_eV": {"r²SCAN+rVV10": 0.92, "HSE06+rVV10": 1.13, "rev-vdW-DF2": 0.63, "RPBE": 0.91}}, "agreement": {"barrier_from_above": "The 4 functionals span 0.25 eV (15% of r²SCAN+rVV10's value), and agree on the sign.", "binding_energy": "The 4 functionals span 1.69 eV (37% of r²SCAN+rVV10's value), and agree on the sign.", "top_over_the_free_atom": "The 4 functionals span 1.50 eV (52% of r²SCAN+rVV10's value), and agree on the sign."}, "rates": {"about": "log₁₀ of the passages a second of an atom at the upper landing, by Arrhenius's law with an assumed, and not calculated, attempt frequency of 10¹³ per second. It leaves out getting away on the far side, and the atom's leaving by easier ways.", "at_100_C": {"r²SCAN+rVV10": -9.6, "HSE06+rVV10": -6.2, "rev-vdW-DF2": -8.7, "RPBE": -9.4, "spread_in_decades": 3.4}, "at_400_C": {"r²SCAN+rVV10": 0.5, "HSE06+rVV10": 2.4, "rev-vdW-DF2": 0.9, "RPBE": 0.6, "spread_in_decades": 1.9}}, "landing_from_above": {"height_A": 1.01, "nearest_neighbours_A": {"S": [2.2, 2.2], "Zr": [2.51, 2.51, 2.51]}, "guest_hirshfeld_moment_muB": 0.54, "guest_bader_charge_e": -0.61, "largest_move_of_a_sheet_atom_A": 0.22, "cell_moment_muB": {"r²SCAN+rVV10": 1.0, "HSE06+rVV10": 1.0, "rev-vdW-DF2": 1.0, "RPBE": 1.0}, "about_the_moments": "On the finer k-mesh r²SCAN+rVV10 gives the cell 0.78 μB, so these moments, and the splitting of any levels, come partly from the coarser one.", "highest_filled_and_lowest_empty_level_from_the_upper_vacuum_eV": {"r²SCAN+rVV10": [-5.3, -5.14], "HSE06+rVV10": [-5.36, -5.0]}}, "top_of_the_path": {"height_A": 0.43, "nearest_neighbours_A": {"Zr": [2.31, 2.56, 2.6], "S": [2.4]}, "guest_hirshfeld_moment_muB": 1.29, "guest_bader_charge_e": -0.51, "largest_move_of_a_sheet_atom_A": 0.38, "cell_moment_muB": {"r²SCAN+rVV10": 1.0, "HSE06+rVV10": 1.0, "rev-vdW-DF2": 1.0, "RPBE": 1.0}, "highest_filled_and_lowest_empty_level_from_the_upper_vacuum_eV": {"r²SCAN+rVV10": [-5.3, -5.18], "HSE06+rVV10": [-5.33, -5.04]}, "energy_of_bending_the_sheet_alone_eV": 0.33}, "path": {"about": "From above to below, in r²SCAN+rVV10, without the finer mesh. Energies count from the landing from above, and the images' include the smearing's entropy.", "steps": [{"minimum_eV": 0.0, "height_A": 1.01, "nearest_neighbours_A": {"S": [2.2, 2.2], "Zr": [2.51, 2.51, 2.51]}}, {"hop": "climbed", "top_eV": 1.54, "images_height_A": [1.01, 1.05, 1.26, 1.44, 1.59, 1.07, 0.43, -0.47, -1.01], "images_eV": [0.0, 0.44, 0.84, 0.94, 1.14, 1.24, 1.54, 0.6, 0.0], "images_cell_moment_muB": [1.0, 1.0, 1.0, 1.0, 1.0, 1.0, 1.0, 1.0, 1.0]}, {"minimum_eV": 0.0, "height_A": -1.01, "nearest_neighbours_A": {"S": [2.2, 2.2], "Zr": [2.51, 2.51, 2.51]}}], "crosses_this_far_from_the_axis_A": 1.1}, "structures": {"about": "Cartesian positions in Å, from r²SCAN+rVV10, of the guest and of 24 of the sheet's atoms about its way.", "cell": [[14.714, 0.0, 0.0], [-7.357, 12.742, 0.0], [0.0, 0.0, 17.0]], "empty": ["Zr -1.08 1.88 0.00", "Zr -2.81 4.87 0.00", "S -0.90 3.76 1.49", "S -2.80 2.66 -1.49", "Zr 2.81 -4.87 0.00", "Zr 1.08 -1.88 0.00", "S 2.80 -2.66 1.49", "S 0.90 -3.76 -1.49", "Zr 3.03 1.75 -0.27", "S 4.54 0.57 1.35", "S 2.62 -0.50 -1.39", "Zr 0.93 4.80 -0.05", "S 2.76 3.65 1.35", "S 0.88 2.52 -1.39", "S -0.93 5.82 -1.49", "Zr 4.62 -1.59 -0.05", "S 4.75 2.74 -1.58", "Zr -4.62 1.59 0.05", "S -2.62 0.50 1.38", "S -4.54 -0.57 -1.35", "Zr -0.93 -4.80 0.05", "Zr -3.03 -1.75 0.27", "S -0.88 -2.52 1.39", "S -2.76 -3.65 -1.35"], "landing_from_above": ["Co -0.88 -0.51 1.01", "Zr -1.01 1.74 -0.10", "Zr -2.80 4.81 0.02", "S -0.88 3.67 1.44", "S -2.86 2.65 -1.47", "Zr 2.77 -4.83 0.02", "Zr 1.00 -1.75 -0.10", "S 2.74 -2.60 1.44", "S 0.87 -3.80 -1.47", "Zr 2.98 1.72 -0.28", "S 4.51 0.57 1.35", "S 2.69 -0.51 -1.48", "Zr 0.92 4.78 -0.06", "S 2.75 3.62 1.35", "S 0.90 2.58 -1.48", "S -0.95 5.81 -1.48", "Zr 4.60 -1.59 -0.06", "S 4.73 2.73 -1.54", "Zr -4.54 1.58 0.11", "S -2.73 0.57 1.51", "S -4.57 -0.52 -1.39", "Zr -0.90 -4.72 0.11", "Zr -2.90 -1.67 0.10", "S -0.87 -2.65 1.51", "S -2.74 -3.70 -1.39"], "top_of_the_path": ["Co 0.84 0.74 0.49", "Zr -1.19 1.84 0.35", "Zr -2.81 4.85 -0.03", "S -0.96 3.92 1.61", "S -2.78 2.62 -1.39", "Zr 2.80 -4.83 -0.10", "Zr 1.08 -1.81 0.06", "S 2.87 -2.68 1.44", "S 0.89 -3.70 -1.52", "Zr 3.08 1.72 -0.30", "S 4.61 0.56 1.32", "S 2.72 -0.55 -1.45", "Zr 0.92 4.73 0.06", "S 2.83 3.64 1.36", "S 0.79 2.44 -1.20", "S -0.89 5.76 -1.47", "Zr 4.63 -1.58 -0.10", "S 4.80 2.77 -1.65", "Zr -4.65 1.61 0.08", "S -2.85 0.48 1.61", "S -4.49 -0.57 -1.32", "Zr -0.92 -4.78 0.01", "Zr -3.02 -1.73 0.36", "S -0.88 -2.56 1.43", "S -2.78 -3.59 -1.34"]}, "run_times": ["relaxation with r²SCAN+rVV10 in our DFT code (3 atoms): 7 s on 8 vCPUs (AMD EPYC).", "starting structures, relaxed by the learned potential PET-MAD-S 1.6 (46 atoms): 48 s on 4 vCPUs (AMD EPYC).", "r²SCAN+rVV10 relaxations in our DFT code, with searches for lower electronic states, 26 runs (46 to 47 atoms): 164 to 531 s each on 16 vCPUs (AMD EPYC, Intel Xeon).", "a search for resting places and paths, by the learned potential PET-MAD-S 1.6 (47 atoms): 333 s on 8 vCPUs (Intel Xeon).", "r²SCAN+rVV10 climbing elastic band in our DFT code, with a search for lower electronic states at its top, 4 runs (47 atoms): 1,109 to 2,054 s each on 16 vCPUs (AMD EPYC).", "single points in our DFT code, with searches for lower electronic states, by r²SCAN+rVV10, rev-vdW-DF2, RPBE, 5 runs (1 to 47 atoms): 174 to 1,118 s each on 16 vCPUs (AMD EPYC, Intel Xeon 6975P-C).", "HSE06+rVV10 single point in our DFT code, started from r²SCAN+rVV10's, with searches for lower electronic states, 3 runs (1 to 47 atoms): 31 to 48 s each on one H200.", "single points in our DFT code, with searches for lower electronic states, by r²SCAN+rVV10 (46 atoms): 128 s on 16 vCPUs (AMD EPYC).", "HSE06+rVV10 single point in our DFT code, started from r²SCAN+rVV10's, with searches for lower electronic states (46 atoms): 1,246 s on 16 vCPUs (AMD EPYC).", "r²SCAN+rVV10 relaxation of the solid metal in our DFT code (2 atoms): 12 s on 8 vCPUs (AMD EPYC)."]}